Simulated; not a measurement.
{"formula": "CaLa2O4", "space_group": "Pnma", "property": "large polarons", "method": {"name": "r²SCAN, by Fröhlich's model and Feynman's solution of it, from the band masses, the Born charges and the vibrations at Γ", "program": "dft", "known_error": "In our tests on six simple semiconductors and halides, the electrons' coupling lay within 20% of the value that follows from measurements in five (listed by Devreese, arXiv:cond-mat/0004497) and was half of it in CuCl (whose measured phonon we took from memory), and holes, edges of d or f bands and compounds of Pb, Bi or Po weren't tested."}, "notes": ["The remaining notes are on the crystal's structure and ground state.", "The gap in r²SCAN is typically 20 to 30% too narrow, by our tests."], "caution": "The crystal's structure or ground state is in some doubt; see the notes after the results.", "values": {"electron_frohlich_coupling": null, "electron_polaron_binding_meV": null, "electron_polaron_mass_m_e": null, "hole_frohlich_coupling": null, "hole_polaron_binding_meV": null, "hole_polaron_mass_m_e": null, "mean_longitudinal_polar_phonon_meV": null}, "structure": {"cell": {"a": 10.267, "b": 3.614, "c": 11.965}, "sites": [["Ca", "4c", 0.2514, 0.25, 0.1394], ["La", "4c", 0.0643, 0.25, 0.8767], ["La", "4c", 0.1046, 0.25, 0.3914], ["O", "4c", 0.0587, 0.25, 0.5937], ["O", "4c", 0.2668, 0.25, 0.7946], ["O", "4c", 0.3358, 0.25, 0.504], ["O", "4c", 0.5389, 0.25, 0.302]], "relaxed_in": "r²SCAN", "starting_structure": "a guess, made by putting other elements into a known structure and scaling its cell"}, "ground_state": {"method": "r²SCAN", "program": "dft", "energy_above_hull_meV_per_atom": 131, "magnetic_order": "none"}, "notes_on_the_results": {"notes": ["A vibration at Γ is imaginary, at 51i cm⁻¹, so the crystal would distort. That vibration's kinetic energy is 91% Ca. The model can't be solved with that vibration. ε∞, which doesn't depend on the vibrations, is 4.25.", "The remaining notes are on the crystal's structure and ground state.", "The crystal's relaxation moved far from the starting structure."]}, "run_times": {"this_property": ["r²SCAN DFPT Γ-point phonons, permittivity and Born charges with their ground state (28 atoms, 24 k-points, further k-points of its own for the field's response): 1.8 min on 16 vCPUs (AMD EPYC).", "r²SCAN single point with band energies, 2 runs (28 atoms, 24 k-points): 30 s (bands at 56 k-points) and 33 s (bands at 98 k-points) on 16 vCPUs (AMD EPYC).", "Together these used 46 vCPU-minutes."]}}